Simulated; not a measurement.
{"property": "XPS core-level shifts at a defect", "host": "monoclinic ZrO₂", "formula": "ZrO2", "space_group": "P2_1/c", "defect": "Si on a site of Zr next to Ta on a site of Zr", "symbol": "Si_Zr–Ta_Zr(-1)", "charge": -1, "series": ["Core-level shifts of Si in monoclinic ZrO₂", "Core-level shifts of the host's atoms around a guest on a site of Zr next to Ta on a site of Zr in monoclinic ZrO₂"], "method": "Every value is calculated by DFT, and not measured, in the plane-wave PAW program VASP 6.6.1. The cell has 144 sites, on a lattice from r²SCAN in our DFT code, with one mean-value k-point, a cutoff of 410 eV and the PAW files O, Si_GW, Ta_pv and Zr_sv. The start is the lowest state of this charge in an earlier search of many sites, shapes and spins, in r²SCAN and HSE06. Its relaxation is in the meta-GGA r²SCAN, as a closed shell. That state's bonds, charges and core levels are used to choose at most three atoms, within 5.5 Å of the defect. On that structure, r²SCAN, the screened hybrid HSE06 and the GGA PBEsol give each one's binding energy as the difference of two total energies (ΔSCF), without and with a whole core hole. Its electron leaves the cell, the valence electrons relax, and the atoms and the other core electrons are held. The hole has no spin, and there is no spin–orbit coupling. Such an energy holds a constant of the PAW file, so only its shift is given, from a reference in the same supercell. Our own code aligns each cell with the perfect one by its far atoms' core levels, and takes out the potential of a charged defect's images, as Kumagai and Oba's point charges (Phys. Rev. B 89, 195205) in the crystal's calculated static permittivity. Bader charges are from critic2, with the smooth valence density summed in the whole density's basins, so they can differ from all-electron ones. The warm-ups start from neutral atoms' density, which in a charged cell draws a harmless warning from VASP's mixer (BRMIX).", "definitions": "A positive shift is to a higher binding energy. It's that between two peaks of one sample, with one Fermi level, in the limit of few defects. A defect that moves the Fermi level also moves all the peaks together, which isn't counted. A charged defect's own potential is counted, with no screening by free carriers or by a nearby defect of the other sign. The initial-state part is from the Kohn–Sham core level in the ground state, and the screening part is the rest, which is negative where the electrons screen the hole better than at the reference. The final state is the one that an SCF with a closed shell reached, and there are no satellites, widths or intensities. Few atoms lie beside a dilute defect, so a shift doesn't show that its peak could be seen. A small v is a vacancy.", "lab_check": "This method missed its lab check, whose mark was a mean miss of 25%. On 36 shifts of a host's atom with one or two known bonds changed, r²SCAN's mean miss was 0.63 eV, or 56% of the measured shifts' mean size (59% in HSE06 and 52% in PBEsol). Of the 34 that were measured at 0.3 eV or more, it gave 33 the right sign and 1 almost no shift, but it gave the smaller shift of Si–H in silicon the wrong sign. All are lines of O, C, Si, Ge or As, so no metal's line was checked, and none was measured at a lone defect in a bulk crystal. They are of the same bond at a surface, at an interface or in a film, where its strain, screening and charge differ. Our shift was too large in 13 of the 14 where our defect was charged (mostly O–H), and too small in 15 of the 22 where it was neutral. On 6 shifts between two forms of a guest, mostly in heavily doped or implanted samples, r²SCAN's mean miss was 2.55 eV (89%), with every sign right. Most of that miss is from two shifts in SiO₂ between forms of opposite charge, which it made about 2.5 times too large.", "known_error": "In our tests in r²SCAN, a cell about twice as large moved 35 shifts at 16 charged defects by a mean 0.02 eV (1.5% of their mean size) and at most 0.08, and 12 shifts at 6 neutral ones by a mean 0.04 eV (6%) and at most 0.15, at a deep defect in silicon. A cutoff of 600 eV with harder PAW files for the light elements moved 20 shifts by a mean 0.01 eV (0.7%). Like atoms' core levels in the perfect cells differ by up to 0.04 eV, and mostly by under 0.01, so a shift of under 0.1 eV means little. Searching 61 defects again, with three times the random moves, found a lower state at 7 of their 183 stable charges (4%).", "notes": ["In our tests on a few gas molecules, the frozen core of this PAW file for Si made Si 2p shifts about 10% larger than all-electron ΔSCF's in PySCF with bonds to F or Cl, and about 20% with bonds to O.", "In our test on one pair of gas molecules, the frozen core of this PAW file for Ta made the Ta 4f shift 16% larger than all-electron ΔSCF's in PySCF."], "lines": [{"line": "Si 2p", "atom": "Si1", "which": "the defect's own Si", "neighbours_in_r²SCAN": "3 O at 1.74 to 1.79 Å", "Bader_charge_in_r²SCAN_e": 1.94, "against": "the line of Si_Zr(0) in the same crystal", "shift_eV": {"r²SCAN": -3.13, "HSE06": -3.25, "PBEsol": -2.72}, "agreement_between_methods": "The three methods agree on the sign. They span 0.53 eV, or 17% of their mean size.", "parts_in_r²SCAN_eV": {"initial_state": -2.48, "screening": -0.65}, "alignment_and_images_included_in_r²SCAN_eV": -0.23, "reference_sites_in_r²SCAN": [{"neighbours": "4 O at 1.64 to 1.71 Å", "Bader_charge_e": 3.15}]}, {"line": "Ta 4f", "atom": "Ta2", "which": "the defect's own Ta", "neighbours_in_r²SCAN": "7 O at 1.98 to 2.23 Å", "Bader_charge_in_r²SCAN_e": 2.9, "against": "the line of Ta_Zr(+1) in the same crystal", "no_value": {"r²SCAN": "With the core hole, the far atoms feel about half of the usual charge or less, by a rough test of ours. So unless a filled defect level is only polarised, the valence band may have given the defect much of an electron, leaving a hole spread over the cell, whose energy this cell can't give."}}, {"line": "O 1s", "atom": "O9", "which": "the O whose bonds the defect changes most, or one of several such, which is on or near a site of its own, 2.0 Å from the nearest part of the defect", "neighbours_in_r²SCAN": "1 Ta at 2.05 Å and 2 Zr at 2.13 to 2.20 Å", "Bader_charge_in_r²SCAN_e": -1.28, "against": "the line of O on the same kind of site in the perfect crystal", "shift_eV": {"r²SCAN": -0.66, "HSE06": -0.72, "PBEsol": -0.6}, "shift_from_the_mean_line_of_all_its_sites_eV": {"r²SCAN": -0.43, "HSE06": -0.47, "PBEsol": -0.37}, "agreement_between_methods": "The three methods agree on the sign. They span 0.12 eV, or 18% of their mean size.", "parts_in_r²SCAN_eV": {"initial_state": -0.42, "screening": -0.24}, "alignment_and_images_included_in_r²SCAN_eV": -0.29, "reference_sites_in_r²SCAN": [{"is_this_atom's": true, "share": 0.5, "neighbours": "4 Zr at 2.15 to 2.27 Å", "Bader_charge_e": -1.36, "shift_from_the_mean_eV": 0.22}, {"share": 0.5, "neighbours": "3 Zr at 2.05 to 2.16 Å", "Bader_charge_e": -1.3, "shift_from_the_mean_eV": -0.22}]}], "structure_in_r²SCAN": {"shape": "One Si lies 0.53 Å from a 7-fold site of Zr, with 3 O at 1.74 to 1.79 Å. One Ta lies on a 7-fold site of Zr, with 7 O at 1.98 to 2.23 Å. Those two atoms are 3.81 Å apart.", "largest_force_eV_per_Å": 0.03, "triplet_above_the_closed_shell_at_this_structure_and_k_point_eV": 0.84, "nearest_and_most_shifted_atoms": {"columns": "atom, x, y and z (Å from the defect's middle), Bader charge (e), and initial-state shift (eV; O 1s, Si 2p, Ta 4f and Zr 3d) from its own site in the perfect crystal, or for one of the defect's own atoms from its reference", "rows": ["Si1 -1.574 -0.284 1.037 +1.94 -2.48", "Ta2 1.574 0.285 -1.037 +2.90 -0.69", "O3 -2.314 -1.610 1.884 -1.47 -0.03", "O4 -2.940 0.802 0.907 -1.47 +0.12", "O5 -1.901 -0.883 -0.622 -1.45 +0.15", "O6 0.217 1.459 -0.190 -1.25 -0.16", "O7 2.789 1.703 -1.787 -1.28 +0.04", "O8 3.318 -0.753 -0.819 -1.28 -0.03", "O9 0.757 -1.301 -0.033 -1.28 -0.42", "O10 2.373 0.924 0.769 -1.27 -0.02", "O11 0.988 -1.113 -2.500 -1.33 +0.03", "O12 0.483 1.316 -2.691 -1.34 -0.01", "O13 -0.295 1.485 2.747 -1.29 -0.69", "O14 0.198 -1.349 2.993 -1.30 -0.70", "Zr15 -3.611 0.293 -1.073 +2.64 -0.10", "Zr16 -0.602 -2.281 -1.458 +2.64 -0.11", "Zr17 0.713 0.285 4.186 +2.65 -0.37", "Zr18 -1.470 2.866 3.790 +2.65 -0.32", "O19 -0.881 1.393 5.261 -1.36 -0.26", "O20 2.074 1.664 3.404 -1.30 -0.34", "O21 0.067 4.085 2.790 -1.36 -0.28"]}, "references": {"Si_Zr(0)": "One Si lies 0.75 Å from a 7-fold site of Zr, with 4 O at 1.64 to 1.71 Å.", "Ta_Zr(+1)": "One Ta lies on a 7-fold site of Zr, with 7 O at 1.94 to 2.22 Å."}, "primitive_cell_Å": ["5.1534 0.0000 -0.0098", "0.0000 5.2249 0.0000", "-0.8617 0.0000 5.2606"], "supercell_matrix": [[-1, -2, -1], [1, -2, 1], [-2, 1, 1]], "nearest_image_Å": 12.5}, "run_times": ["r²SCAN relaxation in VASP, with core levels and a triplet's single point, 3 runs (144 atoms): 1,178 to 1,235 s each on 16 vCPUs (AMD EPYC, Intel Xeon).", "r²SCAN relaxation of the perfect cell in VASP, with core levels and Bader charges (144 atoms): 405 s on 16 vCPUs (AMD EPYC).", "r²SCAN single point in VASP, and its Bader charges in critic2, 4 runs (144 atoms): 269 to 333 s each on 16 vCPUs (AMD EPYC, Intel Xeon).", "r²SCAN single points without a core hole and with each, in VASP, from a semilocal warm-up, 4 runs (144 atoms): 296 to 896 s each on 16 vCPUs (AMD EPYC, Intel Xeon).", "HSE06 single point without a core hole, in VASP, from a semilocal warm-up, 3 runs (144 atoms): 888 to 1,351 s each on 16 vCPUs (AMD EPYC, Intel Xeon).", "HSE06 single point with a core hole, in VASP, from a semilocal warm-up, 5 runs (144 atoms): 890 to 1,271 s each on 16 vCPUs (AMD EPYC, Intel Xeon).", "PBEsol single points without a core hole and with each, in VASP, from a semilocal warm-up, 3 runs (144 atoms): 230 to 669 s each on 16 vCPUs (AMD EPYC, Intel Xeon).", "PBEsol single point without a core hole, in VASP, from a semilocal warm-up (144 atoms): 140 s on 16 vCPUs (AMD EPYC)."]}